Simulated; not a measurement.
{"property": "hyperfine couplings of a paramagnetic defect, as ESR and ENDOR would see them", "host": "β-Ga₂O₃", "formula": "Ga2O3", "defect": "Fe on a site of Ga next to Li on a site of Ga", "symbol": "Fe_Ga–Li_Ga", "charge": -2, "spin_S": "5/2", "lies_on": "site 2 of Ga's 2 kinds (6 O at a mean 2.00 Å in the crystal) and site 2 of Ga's 2 kinds (6 O at a mean 2.00 Å in the crystal)", "method": "Every coupling is calculated by DFT, and not measured, in the plane-wave PAW program VASP 6.6.1 (a patched build), with the tensors as in Szász, Hornos, Marsman and Gali (Phys. Rev. B 88, 075202). Each is under its method's name: the screened hybrid HSE06; DD-PBE0, an unscreened hybrid with a share of 1/ε∞ = 0.265 of exact exchange (with ε∞ from r²SCAN in our DFT code); the meta-GGA r²SCAN; or the GGA PBEsol. With less exact exchange a trapped carrier tends to spread further. The cell has 170 sites, on r²SCAN's lattice from our DFT code, with the Γ point alone, a cutoff of 435 eV and the PAW files Fe_pv, Ga_d_GW, Li_sv_GW and O. The starting structure and the spin came from an earlier search over sites, shapes and spins, in r²SCAN and HSE06 in our DFT code. HSE06 relaxed it at that spin, aiming at forces under 0.05 eV/Å. Each method was then made self-consistent at that one structure and spin, from HSE06's orbitals. The contact term includes VASP's perturbative term for the core's polarisation at Fe and O, which VASP finds with a GGA's potential in every method. It leaves out the frozen core's polarisation at Ga. No zero-field splitting is given, since this method can't give one for spins on heavier atoms or on separate anions. The calculation is scalar-relativistic, with no spin–orbit coupling, and so has no g shift and no orbital term. It has no vibrations either. Nuclear spins, moments and abundances are from EasySpin's table, after Stone (IAEA INDC(NDS)-0658 and 0650).", "lab_check": "For transition-metal guests' own nuclei, the method missed its check against 28 measured couplings: HSE06's median error in a coupling's size was 39%, with 8 within 30%. DD-PBE0's was 39%, r²SCAN's 51% and PBEsol's 48%. Even the 16 d³ and d⁵ ions of V to Fe, which have little orbital moment, were all too small in size in HSE06, by 30 to 57%. The 5 d⁷ and d⁸ ions of Co, Ni and Cu, whose orbital term is left out, were all too large, by 15 to 216%. For nuclei other than transition-metal guests' own, the method passed its check against 73 measured couplings of 45 centres: HSE06's median error in a coupling's size was 7%, with 65 within 30%. DD-PBE0's was 7%, r²SCAN's 10% and PBEsol's 19%. HSE06's median error in 16 measured quadrupole couplings' sizes was 8%, and 58 of 71 centres had the point group of their source's model. Signs weren't checked, and many of the measured values were read from abstracts or from others' tables. Another 8 measured centres have no finished calculation.", "known_error": "In tests in HSE06 on a few centres, the largest coupling of the atom with the most spin changed by up to 7% in a cell twice as large (5 centres, in SiC, AlN, Si₃N₄ and HfO₂), by up to 3% with a higher cutoff and finer grids (9 centres), and by under 1% when relaxed further (10). In the first two of those tests, weaker couplings changed by up to 11% and 6%. All of those were at the Γ point. For five more centres in smaller cells of InGaZnO₄, In₂O₃ and ZnO, three of them at a mean-value point, the higher cutoff and finer grids changed none by over 4%. In narrower gaps the spin reaches further, and the errors are larger: for Se⁺ in Si, in PBEsol, 512 sites on a mesh changed the nearest Si's coupling by about 20%, and a weaker one by over a factor of two. Each PAW file was tested on a few small radicals or free ions, against all-electron X2C in PySCF in the same functional, with the coupling's operator by our own code. Each isotope below has VASP's error in a for the worst test with s-like spin, and for the worst with pure p or d spin, whose a comes from polarisation alone, where there was such a test. Those errors are percentages of the all-electron HSE06 value, and a positive one lies on the side away from zero. With p or d spin, much of r²SCAN's and PBEsol's difference from HSE06 in a is this error in the core's treatment, so b and the atoms' spins compare the functionals more fairly. The field gradients weren't tested in that way. Quadrupole couplings of B, Zn, Ga, Ge and In may be somewhat off. Searching 61 defects again, with three times the random moves, found a lower state at 7 of their 183 stable charges (4%).", "definitions": "Couplings are for H = S·A·I, with the state's whole spin S, and include the sign of the isotope's magnetic moment. The isotropic part a is the contact term. The axial part b is half of the dipolar principal value of largest size, so an axial tensor has a + 2b along its axis and a − b across it. At g = 2, 28.0 MHz splits a line by 1 mT. Vzz is the electric field gradient's principal value of largest size, and η is |Vxx − Vyy|/|Vzz|. In the methods other than HSE06, b and Vzz are from the principal values whose axes lie nearest to HSE06's. An atom's spin is the net spin, in electrons, of all the space that is nearer to it than to any other atom, so a vacancy's is shared among its neighbours. The parts by angular momentum are those within its PAW sphere, which misses much of a diffuse orbital and can take in some of a neighbour's. Places are in Å from the defect's middle. They and the axes are in the Cartesian frame of the primitive cell below. A small v is a vacancy.", "notes": ["Spin lies in the d shell of Fe. Except in high-spin d⁵ and octahedral d³, the missing orbital term can change its couplings by up to a factor of three, or even their sign.", "The quadrupole coupling of Li may be somewhat too large. "], "structure_in_HSE06": {"in_words": "One Fe lies on a 6-fold site of Ga, with 6 O at 1.86 to 2.24 Å. One Li lies on a 6-fold site of Ga, with 6 O at 1.98 to 2.28 Å. Those two atoms are 2.96 Å apart.", "atoms_as_element_x_y_z_spin": ["Fe 0.00 1.48 0.01 4.28", "Li 0.00 -1.48 -0.01 0.00", "O 0.46 0.15 -1.19 0.22", "O -1.96 -1.46 -0.31 0.00", "O -1.96 1.57 -0.30 0.09", "O -0.16 0.18 1.53 0.10", "O 0.46 -3.08 -1.15 0.00", "O 0.33 3.13 -1.12 0.10", "O 1.93 1.62 0.76 0.08", "O 1.95 -1.46 0.84 0.00", "O -0.17 3.17 1.48 0.05", "O -0.16 -3.13 1.52 0.00"]}, "spin_on_all_atoms_by_element": {"HSE06": {"Fe": 4.28, "Ga": 0.04, "Li": 0.0, "O": 0.68}, "DD-PBE0": {"Fe": 4.29, "Ga": 0.04, "Li": 0.0, "O": 0.67}, "r²SCAN": {"Fe": 4.17, "Ga": 0.05, "Li": 0.0, "O": 0.78}, "PBEsol": {"Fe": 4.02, "Ga": 0.07, "Li": 0.0, "O": 0.91}}, "isotopes": {"⁵⁷Fe": {"I": "1/2", "γ/2π_MHz/T": 1.379, "natural_abundance_percent": 2.119, "tests_on_radicals": {"with pure d spin": {"all_electron_a_in_HSE06_MHz": -40.0, "VASP's_error_percent": {"HSE06": -3, "r²SCAN": 23, "PBEsol": 2}}}}, "⁷Li": {"I": "3/2", "γ/2π_MHz/T": 16.548, "Q_barn": -0.04, "natural_abundance_percent": 92.41, "tests_on_radicals": {"with s-like spin": {"all_electron_a_in_HSE06_MHz": 385, "VASP's_error_percent": {"HSE06": -5, "r²SCAN": -7, "PBEsol": -4}}}}, "¹⁷O": {"I": "5/2", "γ/2π_MHz/T": -5.774, "Q_barn": -0.0256, "natural_abundance_percent": 0.038, "tests_on_radicals": {"with s-like spin": {"all_electron_a_in_HSE06_MHz": -275, "VASP's_error_percent": {"HSE06": 3, "r²SCAN": 15, "PBEsol": 6}}, "with pure p spin": {"all_electron_a_in_HSE06_MHz": -58.8, "VASP's_error_percent": {"HSE06": 5, "r²SCAN": 69, "PBEsol": 19}}, "VASP's_error_in_b_in_HSE06_percent": 2}}, "⁶⁹Ga": {"I": "3/2", "γ/2π_MHz/T": 10.248, "Q_barn": 0.171, "natural_abundance_percent": 60.108, "tests_on_radicals": {"with s-like spin": {"all_electron_a_in_HSE06_MHz": 1783, "VASP's_error_percent": {"HSE06": -1, "r²SCAN": -3, "PBEsol": 0}}, "with pure p spin": {"all_electron_a_in_HSE06_MHz": -310, "VASP's_error_percent": {"HSE06": 22, "r²SCAN": 31, "PBEsol": 5}}, "VASP's_error_in_b_in_HSE06_percent": -2}}}, "about_the_shells": "No symmetry was imposed on the runs. The approximate point group has those of the crystal's operations that keep the nearby atoms within 0.07 Å (0.2 Å in a flexible network, if its bonds match), and the main spins and their couplings within 15%, in HSE06 or on a mesh if one was run. Spins and tensors are averaged over it, since the supercell and its k-point often have less symmetry than the defect. Where they split like nuclei by more than that, the group found is too low. A shell is the nuclei of one element that lie about as far from the defect's middle and whose principal values match within about 5% of the largest, by symmetry or by chance. Its values are their mean, and its place, neighbours and axis are those of one of them. Only the defect's own atoms, those with the most spin and the most strongly coupled are given, and none that lies nearly as close to the defect's image in the next cell. The values are for one frozen structure, whose spin can be gathered on fewer atoms than ESR finds. A real centre that hops or tunnels between like distortions shows their average, and one on another of the host's sites may differ.", "approximate_point_group": "C1", "shells": [{"nucleus": "⁵⁷Fe", "count": 1, "role": "the defect's own and the one with the most spin in HSE06", "place_Å": "0.00 1.48 0.01", "neighbours": "6 O at 1.86 to 2.24 Å", "spin_on_each_atom": {"HSE06": 4.277, "DD-PBE0": 4.29, "r²SCAN": 4.165, "PBEsol": 4.017}, "spin_in_its_sphere_in_HSE06": {"s": 0.012, "p": 0.026, "d": 4.201}, "isotropic_a_MHz": {"HSE06": -20.7, "DD-PBE0": -21.0, "r²SCAN": -16.6, "PBEsol": -16.3}, "core's_part_of_a_in_HSE06_MHz": -29.6, "axial_b_MHz": {"HSE06": 0.11, "DD-PBE0": 0.11, "r²SCAN": 0.13, "PBEsol": 0.17}, "principal_values_in_HSE06_MHz": [-20.8, -20.8, -20.5], "axis_of_b_in_HSE06": "-0.64 0.74 -0.19"}, {"nucleus": "⁷Li", "count": 1, "role": "the defect's own", "place_Å": "0.00 -1.48 -0.01", "from_the_nearest_atom_with_the_most_spin_Å": 2.96, "neighbours": "6 O at 1.98 to 2.28 Å", "spin_on_each_atom": {"HSE06": 0.001, "DD-PBE0": 0.001, "r²SCAN": 0.002, "PBEsol": 0.004}, "isotropic_a_MHz": {"HSE06": 0.32, "DD-PBE0": 0.31, "PBEsol": 0.54}, "axial_b_MHz": {"HSE06": 1.09, "DD-PBE0": 1.09, "r²SCAN": 1.08, "PBEsol": 1.06}, "principal_values_in_HSE06_MHz": [2.5, -0.92, -0.63], "axis_of_b_in_HSE06": "0.02 1.00 -0.04", "quadrupole_coupling_eQVzz/h_MHz": {"HSE06": 0.07, "DD-PBE0": 0.07, "r²SCAN": 0.08, "PBEsol": 0.07}}, {"nucleus": "¹⁷O", "count": 1, "place_Å": "0.46 0.15 -1.19", "from_the_nearest_atom_with_the_most_spin_Å": 1.86, "neighbours": "1 Ga at 1.79 Å, 1 Fe at 1.86 Å and 1 Li at 2.06 Å", "spin_on_each_atom": {"HSE06": 0.224, "DD-PBE0": 0.22, "r²SCAN": 0.251, "PBEsol": 0.283}, "spin_in_its_sphere_in_HSE06": {"s": 0.01, "p": 0.18}, "isotropic_a_MHz": {"HSE06": -15.4, "DD-PBE0": -15.5, "r²SCAN": -18.4, "PBEsol": -14.4}, "core's_part_of_a_in_HSE06_MHz": 6.14, "axial_b_MHz": {"HSE06": -2.16, "DD-PBE0": -2.17, "r²SCAN": -2.07, "PBEsol": -1.54}, "principal_values_in_HSE06_MHz": [-19.7, -15.4, -11.2], "quadrupole_coupling_eQVzz/h_MHz": {"HSE06": -4.13, "DD-PBE0": -4.14, "r²SCAN": -3.93, "PBEsol": -3.82}, "η_in_HSE06": 0.37}, {"nucleus": "¹⁷O", "count": 1, "place_Å": "-1.96 1.57 -0.30", "from_the_nearest_atom_with_the_most_spin_Å": 1.99, "neighbours": "2 Ga at 1.82 to 1.84 Å and 1 Fe at 1.99 Å", "spin_on_each_atom": {"HSE06": 0.092, "DD-PBE0": 0.091, "r²SCAN": 0.105, "PBEsol": 0.121}, "spin_in_its_sphere_in_HSE06": {"s": 0.009, "p": 0.068}, "isotropic_a_MHz": {"HSE06": -15.5, "DD-PBE0": -15.5, "r²SCAN": -17.9, "PBEsol": -17.1}, "core's_part_of_a_in_HSE06_MHz": 2.17, "axial_b_MHz": {"HSE06": -1.94, "DD-PBE0": -1.95, "r²SCAN": -1.9, "PBEsol": -1.62}, "principal_values_in_HSE06_MHz": [-19.4, -14.6, -12.6], "axis_of_b_in_HSE06": "0.99 -0.04 0.14", "quadrupole_coupling_eQVzz/h_MHz": {"HSE06": 5.94, "DD-PBE0": 5.93, "r²SCAN": 5.74, "PBEsol": 5.67}, "η_in_HSE06": 0.23}, {"nucleus": "¹⁷O", "count": 1, "place_Å": "-0.16 0.18 1.53", "from_the_nearest_atom_with_the_most_spin_Å": 2.01, "neighbours": "2 Ga at 1.81 to 1.93 Å, 1 Fe at 2.01 Å and 1 Li at 2.28 Å", "spin_on_each_atom": {"HSE06": 0.103, "DD-PBE0": 0.102, "r²SCAN": 0.117, "PBEsol": 0.132}, "spin_in_its_sphere_in_HSE06": {"s": 0.008, "p": 0.08}, "isotropic_a_MHz": {"HSE06": -13.1, "DD-PBE0": -13.1, "r²SCAN": -15.0, "PBEsol": -13.5}, "core's_part_of_a_in_HSE06_MHz": 2.62, "axial_b_MHz": {"HSE06": -2.51, "DD-PBE0": -2.51, "r²SCAN": -2.6, "PBEsol": -2.46}, "principal_values_in_HSE06_MHz": [-18.1, -11.3, -9.83], "axis_of_b_in_HSE06": "-0.01 0.75 -0.66", "quadrupole_coupling_eQVzz/h_MHz": {"HSE06": 4.39, "DD-PBE0": 4.39, "r²SCAN": 4.21, "PBEsol": 4.15}, "η_in_HSE06": 0.82}, {"nucleus": "¹⁷O", "count": 1, "place_Å": "0.33 3.13 -1.12", "from_the_nearest_atom_with_the_most_spin_Å": 2.03, "neighbours": "2 Ga at 1.82 to 1.92 Å and 1 Fe at 2.03 Å", "spin_on_each_atom": {"HSE06": 0.097, "DD-PBE0": 0.095, "r²SCAN": 0.111, "PBEsol": 0.127}, "spin_in_its_sphere_in_HSE06": {"s": 0.007, "p": 0.075}, "isotropic_a_MHz": {"HSE06": -12.5, "DD-PBE0": -12.5, "r²SCAN": -14.6, "PBEsol": -13.3}, "core's_part_of_a_in_HSE06_MHz": 2.46, "axial_b_MHz": {"HSE06": -2.41, "DD-PBE0": -2.4, "r²SCAN": -2.45, "PBEsol": -2.21}, "principal_values_in_HSE06_MHz": [-17.3, -11.0, -9.2], "axis_of_b_in_HSE06": "0.22 0.84 -0.50", "quadrupole_coupling_eQVzz/h_MHz": {"HSE06": 4.49, "DD-PBE0": 4.49, "r²SCAN": 4.28, "PBEsol": 4.22}, "η_in_HSE06": 0.8}, {"nucleus": "⁶⁹Ga", "count": 1, "place_Å": "-0.13 0.05 -2.88", "from_the_nearest_atom_with_the_most_spin_Å": 3.23, "neighbours": "4 O at 1.79 to 1.88 Å", "spin_on_each_atom": {"HSE06": 0.012, "DD-PBE0": 0.011, "r²SCAN": 0.014, "PBEsol": 0.018}, "spin_in_its_sphere_in_HSE06": {"s": 0.004, "p": 0.007, "d": 0.004}, "isotropic_a_MHz": {"HSE06": 14.1, "DD-PBE0": 13.8, "r²SCAN": 17.5, "PBEsol": 22.5}, "axial_b_MHz": {"HSE06": 1.21, "DD-PBE0": 1.2, "r²SCAN": 1.28, "PBEsol": 1.46}, "principal_values_in_HSE06_MHz": [16.5, 13.2, 12.5], "axis_of_b_in_HSE06": "0.34 0.04 0.94", "quadrupole_coupling_eQVzz/h_MHz": {"HSE06": -23.3, "DD-PBE0": -23.5, "r²SCAN": -22.0, "PBEsol": -21.1}, "η_in_HSE06": 0.58}, {"nucleus": "¹⁷O", "count": 1, "place_Å": "1.93 1.62 0.76", "from_the_nearest_atom_with_the_most_spin_Å": 2.08, "neighbours": "3 Ga at 1.85 to 2.11 Å and 1 Fe at 2.08 Å", "spin_on_each_atom": {"HSE06": 0.079, "DD-PBE0": 0.078, "r²SCAN": 0.088, "PBEsol": 0.096}, "spin_in_its_sphere_in_HSE06": {"s": 0.006, "p": 0.062}, "isotropic_a_MHz": {"HSE06": -9.87, "DD-PBE0": -9.88, "r²SCAN": -11.3, "PBEsol": -10.1}, "core's_part_of_a_in_HSE06_MHz": 2.07, "axial_b_MHz": {"HSE06": -2.89, "DD-PBE0": -2.88, "r²SCAN": -3.08, "PBEsol": -3.02}, "principal_values_in_HSE06_MHz": [-15.7, -7.12, -6.84], "axis_of_b_in_HSE06": "0.91 0.06 0.41", "quadrupole_coupling_eQVzz/h_MHz": {"HSE06": -2.99, "DD-PBE0": -2.99, "r²SCAN": -2.89, "PBEsol": -2.92}, "η_in_HSE06": 0.47}], "agreement_between_methods": {"about": "Each is against HSE06. The overlap is 1 − Σ|s − s′|/Σ(|s| + |s′|) over all atoms, and is 1 where their spins are the same. The counts and the mean are over the shells above that have a principal value of 5 MHz or more in HSE06, and the mean is of the changes' sizes, in the principal value whose axis lies nearest to that of HSE06's largest. DD-PBE0 has nearly HSE06's share of exact exchange in this host, so their agreement is little test.", "DD-PBE0": {"overlap_of_the_atoms'_spins": 1.0, "shells_with_the_same_sign_of_a": "7 of 7", "same_strongest_shell": true, "mean_change_in_the_largest_principal_value_percent": 1}, "r²SCAN": {"overlap_of_the_atoms'_spins": 0.98, "shells_with_the_same_sign_of_a": "7 of 7", "same_strongest_shell": false, "mean_change_in_the_largest_principal_value_percent": 15}, "PBEsol": {"overlap_of_the_atoms'_spins": 0.95, "shells_with_the_same_sign_of_a": "7 of 7", "same_strongest_shell": false, "mean_change_in_the_largest_principal_value_percent": 14}}, "host_crystal": {"space_group": "C2/m", "primitive_cell_Å": ["0.0000 3.0398 0.0000", "-1.3888 0.0000 5.6410", "6.1283 -1.5199 0.0022"], "supercell_matrix": [[-2, -2, -1], [-4, 1, 0], [1, -1, -2]], "nearest_image_Å": 12.6}, "run_times": ["a rough start in PBEsol or PBEsol+U, an HSE06 relaxation, and the couplings in HSE06 and then in the three other methods, in VASP (170 atoms): 9,610 s on 32 vCPUs (AMD EPYC)."]}